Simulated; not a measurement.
{"formula": "CsCuCrTeSe2", "space_group": "P2_1/m", "property": "magnetic ground state among collinear orders", "method": {"name": "r²SCAN+rVV10", "program": "dft", "known_error": "On metals of V to Ni other than oxides and halides in our tests, it told rightly whether a magnet has a net moment or is an antiferromagnet in 82 of 96, made strong magnets' net moments 14% too large on average, and gave moments to 13 of 22 that have no magnetic order. Its competing phases and elements may have used any of our builds. Put on one zero, their energies agreed within 0.13 meV per atom in nine of ten, but about one magnetic run in fifty ended in another state."}, "notes": ["The moments are spins alone, and a site's is that within a sphere whose radius is about 0.4 of its atom's shortest bond.", "A label such as Se1 counts that element's sites, in the structure's order.", "The values with spin–orbit coupling rest on a further run, with no atom moved and the spins started along c. All the others leave it out.", "The polarisation is averaged over about 0.1 eV.", "Moments that are too large can reverse the polarisation's sign, as they do in iron.", "In our tests, without rVV10, r²SCAN made most magnetic metals' net moments too large, a few by over half. A weak moment can be several times too large, and even a large one may not be real.", "Without a U, r²SCAN+rVV10 can turn an insulating sulfide or selenide with moments into a metal, as r²SCAN did GaV₄S₈ in our tests, though most such metals had no gap in HSE06 either."], "caution": "Some of these results are doubtful; see the notes after them.", "values": {"magnetic_order": "ferromagnetic", "kind_of_order_is_decided_in_this_method": false, "net_moment_μB_per_formula_unit": 2.7, "magnetisation_T": 0.2, "site_moments_μB": {"Cu": -0.04, "Cr": 2.87, "Te": -0.06, "Se1": -0.13, "Se2": -0.08}, "spin_polarisation_at_fermi_level_percent": 34, "with_spin_orbit": {"sizes_of_spin_moments_μB": {"Cr": 2.87}, "net_spin_moment_μB_per_formula_unit": 2.71}, "without_it_on_the_same_k_points": {"sizes_of_spin_moments_μB": {"Cr": 2.87}, "net_spin_moment_μB_per_formula_unit": 2.7}, "list_of_orders": [{"order": "parallel spins", "energy_meV_per_magnetic_atom": 0}, {"order": "spins opposed in none of the Cr–Cr pairs at 3.70 Å, none at 7.38 Å and all at 8.06 Å", "energy_meV_per_magnetic_atom": 0.6}, {"order": "spins opposed in none of the Cr–Cr pairs at 3.70 Å, all at 7.38 Å and all at 8.06 Å", "energy_meV_per_magnetic_atom": 19.1}, {"order": "spins opposed in none of the Cr–Cr pairs at 3.70 Å, all at 7.38 Å and none at 8.06 Å", "energy_meV_per_magnetic_atom": 23}, {"order": "spins opposed in all of the Cr–Cr pairs at 3.70 Å, none at 7.38 Å and all at 8.06 Å", "energy_meV_per_magnetic_atom": 32}]}, "structure": {"cell": {"a": 9.128, "b": 3.766, "c": 10.28, "beta": 115.37}, "sites": [["Cs", "2e", 0.009, 0.25, 0.2344], ["Cu", "2e", 0.5301, 0.25, 0.601], ["Cr", "2e", 0.473, 0.25, 0.1431], ["Te", "2e", 0.681, 0.25, 0.4372], ["Se", "2e", 0.3481, 0.25, 0.8731], ["Se", "2e", 0.7121, 0.25, 0.8495]], "relaxed_in": "r²SCAN+rVV10", "starting_structure": "a calculated one from the Open Quantum Materials Database"}, "ground_state": {"method": "r²SCAN+rVV10", "program": "dft", "energy_above_hull_meV_per_atom": 24}, "notes_on_the_results": {"notes": ["By their coarse meshes of k-points, the list's energies can be several meV off.", "The magnetic order is undecided, since the lowest states are too close to rank with confidence. One of them has opposed spins and no net moment, and the values are for another.", "This is the lowest state found from 11 collinear starts. The list's distances and energies, per Cr, are from rougher runs with fewer k-points, on the structure relaxed from parallel spins. With the full k-points, and relaxed only where that promised a gain, the best other state lies 0.4 meV per Cr higher. The list leaves out further states, from +27 up."]}}